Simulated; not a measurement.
{"formula": "La5Rh3Ga2", "space_group": "I2_13", "property": "electric field gradients and quadrupole couplings", "method": {"name": "r²SCAN", "program": "dft", "known_error": "In our tests on 74 crystals, none a known magnet or with a U, 83 quadrupole couplings lay typically 10% from the measured ones, but small ones can be far off, and in four salts with nearly degenerate d orbitals Fe's Mössbauer splittings were mostly 1.6 to 3 times too large."}, "notes": ["The gradients are for atoms at rest. Vzz is the tensor's principal value of largest size. A coupling is the size of eQVzz/h, for the isotope's tabulated quadrupole moment Q (Stone, IAEA, INDC(NDS)-0833, 2021). A site's number counts its element's sites in the structure's order.", "The gradients are those of the magnetic state, whose order, uneven filling of the orbitals or slight distortion can give a site a gradient or an asymmetry that the structure's symmetry forbids. Where it makes a site's atoms differ, the largest is given. An NQR line leaves out the hyperfine field of that order, which would split it."], "caution": "Some of these results are doubtful; see the notes after them.", "values": {"sites": {"La1": {"Vzz_1e21_V_per_m2": -2.89, "asymmetry": 0.0, "isotope": "139La", "quadrupole_coupling_size_MHz": 14.4, "highest_NQR_line_MHz": 3.08}, "La2": {"Vzz_1e21_V_per_m2": 11.7, "asymmetry": 0.79, "isotope": "139La", "quadrupole_coupling_size_MHz": 58.1, "highest_NQR_line_MHz": 11.6}, "Rh": {"Vzz_1e21_V_per_m2": 16.1, "asymmetry": 0.86}, "Ga": {"Vzz_1e21_V_per_m2": 2.75, "asymmetry": 0.0, "Vzz_axis": "along ⟨111⟩", "isotope": "69Ga", "quadrupole_coupling_size_MHz": 11.4, "highest_NQR_line_MHz": 5.68}}}, "structure": {"cell": {"a": 9.973}, "sites": [["La", "8a", 0.1094, 0.1094, 0.1094], ["La", "12b", 0.4469, 0, 0.25], ["Rh", "12b", 0.8733, 0, 0.25], ["Ga", "8a", 0.2975, 0.2975, 0.2975]], "relaxed_in": "r²SCAN", "starting_structure": "a guess, made by putting other elements into another crystal's structure, and relaxing or resizing it with learned potentials"}, "ground_state": {"method": "r²SCAN", "program": "dft", "energy_above_hull_meV_per_atom": 0, "magnetic_order": "ferromagnetic", "kind_of_order_is_decided_in_this_method": false}, "notes_on_the_results": {"notes": ["Among the atoms of Ga, Vzz lies along 4 different directions.", "By Löwdin's projections, Ga's p orbital along the axis of Vzz holds 0.76 electrons, and the two across it 0.77 each on average. These counts move charge from anions to cations, so they compare only between sites with like neighbours, and to about 0.03 electron. In our tests an imbalance of under 0.2 electron followed the gradient poorly.", "At La1, La2 and Rh, a coarser mesh of k-points may change the gradient by up to a quarter, or by 0.04 × 10²¹ V/m² where it is small.", "Where the asymmetry is near 1, Vzz's sign and axis say little.", "The remaining notes are on the crystal's structure and ground state.", "The magnetic order is undecided, since the lowest states are too close to rank with confidence. DFT often gives a metal weak moments that the real one lacks, so this one's may not be real."]}, "run_times": {"this_property": ["r²SCAN single point with electric field gradients, 2 runs (20 atoms, spin-polarised): 1.8 min (6×6×6 k-mesh) and 2.8 min (8×8×8 k-mesh) on 16 vCPUs (Intel Xeon).", "r²SCAN single point (20 atoms, 6×6×6 k-mesh, spin-polarised): 48 s on 16 vCPUs (AMD EPYC).", "Together these used 86 vCPU-minutes."]}}